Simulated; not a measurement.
{"formula": "Cs2AuBr4", "space_group": "P4/mmm", "property": "band gap", "method": {"name": "HSE06, without phonons or spin–orbit coupling, but for the values that name the coupling", "program": "dft", "known_error": "We have no test on such magnets, and in our tests on 44 magnetic insulators of 3d metals HSE06 missed the measured gap by 0.7 eV on average."}, "notes": ["Whether the gap is direct is judged in the zone of the magnetic cell, which is twice as large as the crystal's primitive cell and folds its bands.", "That is with the moments along c, and is only an estimate, since a magnet's band edges may be other states in the two methods.", "The remaining notes are on the crystal's structure and ground state.", "r²SCAN+rVV10 can choose the wrong magnetic order, or give one to a crystal that really has none."], "caution": "The crystal's structure or ground state is in some doubt; see the notes after the results.", "structure": {"cell": {"a": 7.795, "c": 4.754}, "sites": [["Cs", "2e", 0, 0.5, 0.5], ["Au", "1a", 0, 0, 0], ["Br", "4j", 0.234, 0.234, 0]], "relaxed_in": "r²SCAN+rVV10", "starting_structure": "a calculated one from the Alexandria database"}, "values": {"band_gap_eV": 1.4, "gap_type": "indirect", "least_direct_gap_eV": 1.45, "band_gap_with_spin_orbit_eV": 1.39, "sizes_of_the_largest_moments_within_atomic_spheres_μB": {"Au": 0.38, "Br": 0.11}}, "ground_state": {"method": "r²SCAN+rVV10", "program": "dft", "energy_above_hull_meV_per_atom": 76, "band_gap_eV": 0.62, "band_gap_with_spin_orbit_eV": 0.61, "magnetic_order": "antiferromagnetic"}, "notes_on_the_results": {"notes": ["The gap with spin–orbit coupling is HSE06's, less the 0.01 eV that the coupling takes from the gap in r²SCAN+rVV10 on this structure.", "The remaining notes are on the crystal's structure and ground state.", "Learned potentials relaxed some other structures of this formula and put them higher, and DFT didn't calculate them, so one may still be lower."]}, "run_times": {"this_property": ["HSE06 single point with band energies (14 atoms, 3×3×3 k-mesh, bands at 5 k-points, spin-polarised): 83 s on 16 vCPUs (Intel Xeon)."]}}